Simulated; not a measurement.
{"formula": "Pd6Pt2Cu", "space_group": "C2/m", "property": "optical response and colour of a metal", "method": {"name": "r²SCAN", "program": "dft", "known_error": "In our tests on 21 metals, its reflectance near 633 nm missed the measured one by 4 percentage points in the median, but by 19 to 28 in copper, TiN and AuAl₂, and in an earlier test by 38 in VN."}, "notes": ["The spectrum is that of independent particles, without local fields or spin–orbit coupling. The free electrons' damping isn't calculated, but taken as 0.1 eV. The transitions between bands are smeared by 0.1 eV, and their lifetimes, which would smooth peaks and dips, are left out.", "A reflectance is a flat surface's at normal incidence, and the colour is that of its mirror reflection in daylight. They and ε are means over polarisations. The film is free-standing and has that mean ε, and the sunlight is AM1.5G. The sphere is far smaller than the wavelength, and a value for a range is a mean over photon energy.", "The lowest plasmon is taken as the first energy at which ε₁ rises through zero with an ε₂ under 2, or under 5 if that zero is sharp. The strongest peak of energy loss can lie far higher. Over 8 eV ε₁ often grazes zero, so the plasmon can be many eV wide, and another zero could have counted. Its energy hasn't been tested against measurement."], "values": {"unscreened_plasma_energy_of_free_electrons_eV": 5.6, "least_unscreened_plasma_energy_over_polarisations_eV": 4.97, "polarisation_of_plasmon_and_onset": "in the direction in which the crystal conducts best", "lowest_plasmon_eV": 22.17, "interband_onset_eV": null, "reflectance_percent": {"450 nm": 65, "550 nm": 73, "633 nm": 75, "650 nm": 76}, "permittivity_at_633_nm": {"ε1": -19, "ε2": 17}, "interband_ε2": {"0.5 eV": 160, "0.75 eV": 63, "1 eV": 40, "1.25 eV": 30, "1.5 eV": 23, "2 eV": 16, "3 eV": 9.3, "5 eV": 4.9}, "plasmonic_quality_−ε1/ε2_at_633_nm": 1.1, "colour_CIELAB": {"L*": 88, "a*": 0, "b*": 6, "C*": 6}, "sunlight_absorbed_by_an_opaque_piece_percent": 22, "daylight_through_a_10_nm_film_percent": 25, "width_of_hyperbolic_range_eV": 0.0, "absorption_of_a_small_sphere_in_water_um2_per_um3": {"400 to 700 nm": 16, "700 to 1350 nm": 2.5}, "mean_interband_ε2_from_800_to_2500_nm": 52}, "structure": {"cell": {"a": 7.232, "b": 4.594, "c": 8.102, "beta": 97.93}, "sites": [["Pd", "4i", 0.0016, 0, 0.3271], ["Pd", "4i", 0.3323, 0, 0.8951], ["Pd", "4i", 0.3335, 0, 0.2208], ["Pt", "4i", 0.3319, 0, 0.5574], ["Cu", "2a", 0, 0, 0]], "relaxed_in": "r²SCAN", "starting_structure": "a calculated one from the Alexandria database"}, "ground_state": {"method": "r²SCAN", "program": "dft", "energy_above_hull_meV_per_atom": 74, "magnetic_order": "none"}, "notes_on_the_results": {"notes": ["The free electrons' plasma energy is 5.60 eV (6.2 nearly perpendicular to the ab plane, 5.5 at 4° from a and 5.0 along b). The plasmon is given for light polarised in the direction in which the crystal conducts best. That polarisation's ε₁ first rises through zero at 7.37 eV, but with an ε₂ of 2.6 that is too damped to count as a plasmon. With such a loss a zero counts only if its width is under a fifth of its energy, and this one's width is 4.78 eV. The lowest zero that is sharp, or has little loss, is the plasmon at 22.17 eV.", "For light polarised in the direction in which the crystal conducts best, the ε₂ of the transitions between bands is already over 1 at 0.3 eV, the lowest energy that is looked at, so no onset is given. A clear window, in which it stays under 1 just above the plasmon, is looked for only where the plasmon lies under 5 eV.", "At 633 nm, depending on the polarisation, the reflectance runs from 74 to 76%, a contrast of 3 points by the unrounded values.", "The absorption of a small sphere of it in water has no strong, clear peak between 0.5 and 5 eV, but rises to 99 μm² per μm³ by 5 eV. The sphere's plasmon needs ε₁ near −3.5 and a small ε₂.", "From 7.37 eV to 7.62 eV, ε₁ is negative for one polarisation and positive for another. But to count as hyperbolic it has to be larger in size than ε₂ in both, and no such range is 0.05 eV wide. Within that stretch it comes nearest at 7.46 eV, where ε is −0.10 + 2.4i at 8° from a and 0.10 + 2.6i nearly perpendicular to the ab plane."]}, "run_times": {"this_property": ["r²SCAN single point with independent-particle optics (9 atoms, 480 k-points, 240-point k-mesh for the optics, 166 bands, k·p interpolation between the k-points): 6.1 min on 4 vCPUs (Intel Xeon)."]}}